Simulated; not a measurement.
{"formula": "Mn3Ge", "space_group": "Pm-3n", "property": "magnetic moments under pressure", "method": {"name": "r²SCAN, from cells of slightly less and more volume with the shape and atoms relaxed, at 0 K", "program": "dft", "known_error": "In our tests of r²SCAN on three strongly magnetic metals, the net moment's fall with pressure was within 12% of the measured one in two of them, but three times too small in YFe₂, and in 29 crystals whose d ln m/d ln V was 1 or more, another meta-GGA found no magnetic order in half, and typically differed by a factor of two in the rest."}, "notes": ["r²SCAN can give V, Cr or Mn moments that are too large, or that the real metal lacks, and may then make it far too soft. In one test, on ten metals in which a third or more of the atoms were of those elements and had at least 1 μB, three bulk moduli were 24 to 43% below the measured ones, and the rest within 18%.", "The remaining notes are on the crystal's structure and ground state.", "A non-collinear magnetic order, of which none was calculated, may be lower.", "r²SCAN can give a metal moments that are too large, or that the real one lacks, and can choose the wrong order.", "r²SCAN's large moments on Mn made several metals' volumes over 5% too large in our tests."], "caution": "The crystal's structure or ground state is in some doubt; see the notes after the results.", "values": {"log_moment_slope_with_log_volume": 0.93, "hydrostatic_bulk_modulus_GPa": 77.6}, "measured": ["Measured on Mn3Ge (hexagonal, P63/mmc): bulk modulus 66 GPa (resonant ultrasound spectroscopy).", "Measured on Mn3Ge (hexagonal kagome, antiferromagnetic, P63/mmc): bulk modulus 65.9 GPa (single crystal, 300 K, resonant ultrasound spectroscopy)."], "structure": {"cell": {"a": 4.821}, "sites": [["Mn", "6c", 0.25, 0, 0.5], ["Ge", "2a", 0, 0, 0]], "relaxed_in": "r²SCAN", "starting_structure": "a calculated one from the Alexandria database"}, "ground_state": {"method": "r²SCAN", "program": "dft", "energy_above_hull_meV_per_atom": 74, "magnetic_order": "antiferromagnetic", "kind_of_order_is_decided_in_this_method": false}, "notes_on_the_results": {"notes": ["With 2% less and more volume (steps of 0.02 in ln V), and the shape and atoms relaxed, in the same magnetic order, the pressure changes by +1.62 and −1.49 GPa, which is a bulk modulus of 77.6 GPa.", "The integral of the spin density's size, which is 2.72 μB per atom, changes by −1.89% when squeezed and by +1.81% when stretched, so d ln m/d ln V is 0.93.", "The remaining notes are on the crystal's structure and ground state.", "Another structure of this formula, one from our own calculations in space group I4/mmm, lies 68 meV per atom below the crystal.", "Another structure of this formula, one from the Materials Project in space group Pm-3m, lies 53 meV per atom below the crystal.", "The magnetic order is undecided, since the lowest states are too close to rank with confidence.", "In its magnetic order, a distortion strains the crystal by up to 1.8% and shifts atoms by up to 0.05 Å, which is averaged out in the structure that is given."]}, "run_times": {"this_property": ["r²SCAN relaxation in a fixed cell, 5 runs (16 atoms, 432 k-points, spin-polarised): from 20 s to 47 s (both of those: 4 steps) on 16 vCPUs, summing to 2.6 min."]}}